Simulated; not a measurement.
{"property": "binding of a point defect to a dislocation", "host": "Si", "host_structure": "diamond-cubic", "dislocation": "Lomer edge dislocation", "burgers_vector": "1/2⟨110⟩, 3.85 Å long", "line": "⟨110⟩", "glide_plane": "{001}", "form": "5/7 ring (rings as seen along the line)", "defect": "interstitial C", "series": ["Interstitials at the Lomer edge dislocation in Si, by defect", "Interstitial C at the dislocations of Si, by dislocation", "Interstitial C at the Lomer edge dislocation in diamond-cubic elements, by host"], "definition": "The defect's energy in the perfect crystal less that at its best place found at the core, each over the same cell without it, so that a positive value means attraction. The defect is defined by the atoms added and removed, and may take any shape. The main value has the Fermi level at the middle of each method's own gap, and on each side the charge that HSE06 makes stable there, among those found. The cores' own bands keep their filling.", "cell": "A periodic cell of 560 atoms, 15.4 Å long along the line, has two straight dislocations of opposite sign. Each lies 19 Å from the nearest other, and the cell was strained to cancel its mean stress, except along the line. One dislocation takes the defect.", "method": "Plane-wave PAW DFT in our DFT code, at 0 K, with no vibrations or spin–orbit coupling. Every run has a cutoff of 330 eV (the middle of its fade, and below the program's default for many elements) and Gaussian smearing of 0.01 eV. r²SCAN relaxed the structures, at its own lattice. The values in HSE06 and a dielectric-dependent r²SCAN hybrid (8.5% exact exchange, which is 1/ε∞ in r²SCAN) are single points on those. Each supercell's energy follows our DFT code's search for lower electronic states, magnetic ones included. The reference is a perfect supercell of 576 atoms with the same length along the line. Forces are under 0.02 eV/Å, at the k-point (¼, ¼, ¼). Charged cells have Kumagai and Oba's correction, with r²SCAN's static permittivity (a mean of 11.7), and the two cells are aligned by the potential at the atoms farthest from the cores. A charge counts only where our own test finds its carriers bound to the defect, and not spread through the cell or along a core. A carrier that only a hybrid's own relaxation would trap is missed.", "search": "At the core the learned potential PET-MAD made 96 relaxations, from unlike hollows and other places and from random leaps. At each charge of the main search another learned potential relaxed 76 starts. In 136 more in all, the interstitial had changed places with a near atom. DFT relaxed 13 structures: the lowest of those, and at other charges its own lowest. The perfect crystal was searched likewise, with 6 in DFT.", "known_errors": "This kind of calculation missed its small check against measurements. In Si, r²SCAN binds neutral O 44% and neutral B 90% more strongly than measured, and neutral Au 53% more weakly, though measurements average over sites. A weaker check of sites, mostly against images of nitride alloys, passed with 9 of 10: in eight cases in GaN, AlN and diamond (four from one experiment) r²SCAN puts the solute on the observed side of the core, as its size alone would, and in GaN it picks the dislocation that gathers more Al, but not the one that gathers more Mg. Binding energies in other hosts, and the charge levels, are unchecked. In 15 repeats, a cell with 1.8 times the atoms changed r²SCAN's binding by 0.025 eV (3%) on average, and by up to 0.08 eV (20%) for a charged dopant in GaAs. In 5, a longer line changed it by 0.016 eV (1%) on average. In 29 random cases, two searches from different seeds, one twice as wide and neither with exchanges of atoms, gave main values within 0.05 eV in 25. For a vacancy and an interstitial in SiC they differed by 0.6 and 0.7 eV (19 and 66%). In 6 cases the energy at some charge differed by over 0.1 eV, so the other charges and the levels are less sure. On 67 bindings in 14 semiconductors, r²SCAN in VASP differed by 0.024 eV (2%) on average, and at most by 0.18 eV (43%), for Cu in InP. That leaves out five in which VASP ended in another spin state, and those in which it gave no value. In 58 tests of r²SCAN, PBEsol and RPBE on small cells, these settings gave forces within 0.5% of those at 600 eV with the default cores.", "doubts": ["Some of these results are doubtful; see the notes after them."], "charge": {"at_the_core": 0, "in_the_perfect_crystal": 0}, "binding_energy_eV": {"r²SCAN": 1.81, "HSE06": 1.79, "dielectric-dependent r²SCAN hybrid": 1.82}, "by_charge": {"+2": {"r²SCAN at the core": "leaves holes in a band", "r²SCAN in the perfect crystal": "not calculated"}, "+1": {"r²SCAN at the core": "leaves holes in a band", "r²SCAN in the perfect crystal": "3 Si at 1.76–1.85 Å, 1.0 μB"}, "−1": {"r²SCAN at the core": "4 Si at 1.88–1.96 Å, 1.0 μB, but not stable while the clean core is neutral, so the core itself may hold these carriers", "r²SCAN in the perfect crystal": "3 Si at 1.76–1.80 Å, 1.0 μB"}, "−2": {"r²SCAN at the core": "4 Si at 1.88–1.96 Å, 0.0 μB, but not stable while the clean core is neutral, so the core itself may hold these carriers", "r²SCAN in the perfect crystal": "leaves electrons in a band"}}, "charge_levels": {"about": "Transitions between the charges that count, in eV above the perfect crystal's valence edge, so with no shallow, hydrogen-like ones. HSE06 has only the charges that r²SCAN makes stable, or nearly so, in or near its gap, at the core or in the crystal. The core's are given only within the window in which the clean core stays neutral, as judged by the clean array's bands and by opening a bond to trap two carriers.", "r²SCAN": {"crystal's_gap": 0.77, "in_the_perfect_crystal": {"+1/0": 0.12, "0/−1": 0.69}, "window": [0.21, 0.54], "at_the_core": "none found", "binding_eV_with_the_Fermi_level_at_the_window's_ends": [1.81, 1.81]}, "HSE06": {"crystal's_gap": 1.15, "in_the_perfect_crystal": {"+1/0": 0.32, "0/−1": 1.02}, "window": [0.23, 0.93], "at_the_core": "none found", "binding_eV_with_the_Fermi_level_at_the_window's_ends": [1.7, 1.79]}}, "by_place": {"about": "r²SCAN's binding at each unlike place that it relaxed, with the charge 0 there and in the perfect crystal. ", "columns": ["x from the core's middle (Å)", "y", "the clean site's volume (% over the crystal's)", "nearest atoms", "binding (eV)"], "rows": [[-5.5, 3.1, -1.1, "3 Si at 1.76–1.81 Å"], [-5.4, 1.2, 1.4, "4 Si at 1.88–1.97 Å", 1.69], [0.0, -3.4, 13.2, "3 Si at 1.75–1.83 Å", 1.1], [-3.2, 0.4, 3.9, "3 Si at 1.73–1.90 Å"]]}, "structures_in_r²SCAN": {"about": "Of the main states. Atoms are given in Å from the guest, with z along the line, and at the core y normal to {001}. The crystal's nearest neighbours are 2.36 Å apart. An interstitial's clean site is the six nearest atoms of the clean cell. A Löwdin charge depends on its basis, and suits only a comparison of the two places.", "clean_core": {"period_ang": 3.85, "in_7.70_ang_of_line": {"rings_of_3_4_5_or_7_atoms": {"5": 4, "7": 4}, "atoms_without_their_four_usual_neighbours": {}}, "shortest_and_longest_bonds_ang": {"Si–Si": [2.27, 2.56]}, "least_and_greatest_bond_angle_deg": [96, 129]}, "at_the_core": {"ang_from_the_core's_middle": 6.3, "side": "the extra half-plane's (compressed)", "clean_site's_Voronoi_volume_percent_over_the_crystal's": -1.1, "electron's_potential_energy_at_the_clean_site_over_the_far_atoms'_eV": 0.01, "nearest_atoms": "3 Si at 1.76–1.81 Å", "host_atoms_that_moved_over_0.3_bonds": 1, "Lowdin_charge_e": -0.99, "moment_added_to_the_cell_muB": 0.0, "atoms": ["C 0.00 0.00 0.00", "Si 0.92 -1.50 0.01", "Si -1.68 0.62 0.01", "Si 1.57 0.89 0.00", "Si -1.95 1.85 -1.95", "Si -1.95 1.85 1.97", "Si 1.80 2.04 -1.98", "Si 1.80 2.04 2.00", "Si 0.93 -2.54 -2.06", "Si 0.93 -2.54 2.07", "Si -3.37 -0.95 0.01", "Si 3.51 -0.70 0.01", "Si -0.15 3.29 -1.94", "Si -0.15 3.29 1.96", "Si 0.32 -0.99 -3.81", "Si 0.32 -0.99 3.82", "Si -1.67 0.40 -3.81", "Si -1.67 0.40 3.82"]}, "in_the_perfect_crystal": {"nearest_atoms": "3 Si at 1.73–1.81 Å", "host_atoms_that_moved_over_0.3_bonds": 0, "Lowdin_charge_e": -1.02, "moment_added_to_the_cell_muB": 0.0, "relaxation_volume_from_the_cell's_pressure_ang3": 7.9, "atoms": ["C 0.00 0.00 0.00", "Si -1.41 1.01 0.01", "Si 1.43 1.12 0.01", "Si -0.58 -1.72 0.00", "Si 0.29 -2.60 -1.97", "Si 2.55 0.59 -1.97", "Si 0.29 -2.59 1.98", "Si 2.54 0.60 1.98", "Si -2.20 1.56 -2.07", "Si -2.20 1.56 2.09", "Si 2.50 -1.76 -1.95", "Si 2.50 -1.76 1.96", "Si 1.24 3.57 0.01", "Si -2.95 -2.36 0.01", "Si -0.89 0.63 -3.81", "Si -0.89 0.63 3.83"]}}, "notes_on_the_results": {"doubts": ["So whatever happens over about 5 Å from a core may owe more to the cell than to a lone dislocation."]}, "run_times": ["r²SCAN relaxation of the host alone in the dipole's cell, with a search for lower electronic states, in our DFT code (560 atoms): 302 s on 32 vCPUs (AMD EPYC).", "a search of a defect's sites and shapes, with the learned potential PET-MAD, 2 runs (560 to 576 atoms): 301 to 387 s each on 16 vCPUs (AMD EPYC).", "r²SCAN relaxation of the defect in the dipole's cell, with a search for lower electronic states, in our DFT code, 11 runs (561 atoms): 302 to 2,080 s each on 32 vCPUs (AMD EPYC).", "relaxations with a learned potential, and not DFT, 16 runs (561 to 577 atoms): 6 to 30 s each on one shared H100.", "r²SCAN relaxation of the defect in the dipole's cell, with a search for lower electronic states, in our DFT code, 2 runs (561 atoms): 39 to 70 s each on one H100.", "r²SCAN relaxation of the host after the guest has left, in the dipole's cell, with a search for lower electronic states, in our DFT code, 3 runs (560 atoms): 330 to 429 s each on 32 vCPUs (AMD EPYC).", "r²SCAN relaxation of the host after the guest has left, in the dipole's cell, with a search for lower electronic states, in our DFT code, 2 runs (560 atoms): 26 s each on one H100.", "HSE06 single point of the defect in the dipole's cell, with a search for lower electronic states, in our DFT code, 3 runs (561 atoms): 45 to 287 s each on one H200.", "HSE06 single point of the host alone in the dipole's cell, with a search for lower electronic states, in our DFT code (560 atoms): 49 s on one H100.", "r²SCAN relaxation of carriers that the clean core traps, in the dipole's cell, with a search for lower electronic states, in our DFT code, 2 runs (560 atoms): 529 to 591 s each on 32 vCPUs (AMD EPYC).", "dielectric-dependent r²SCAN hybrid single point of the defect in the dipole's cell, with a search for lower electronic states, in our DFT code (561 atoms): 55 s on one H200.", "dielectric-dependent r²SCAN hybrid single point of the host alone in the dipole's cell, with a search for lower electronic states, in our DFT code (560 atoms): 56 s on one H200.", "r²SCAN relaxation of the host alone in the perfect supercell, with a search for lower electronic states, in our DFT code (576 atoms): 321 s on 32 vCPUs (AMD EPYC).", "r²SCAN relaxation of the defect in the perfect supercell, with a search for lower electronic states, in our DFT code, 6 runs (577 atoms): 381 to 2,068 s each on 32 vCPUs (AMD EPYC).", "HSE06 single point of the defect in the perfect supercell, with a search for lower electronic states, in our DFT code (577 atoms): 52 s on one H100.", "HSE06 single point of the host alone in the perfect supercell, with a search for lower electronic states, in our DFT code (576 atoms): 47 s on one H100.", "HSE06 single point of the defect in the perfect supercell, with a search for lower electronic states, in our DFT code, 2 runs (577 atoms): 48 to 49 s each on one H200.", "dielectric-dependent r²SCAN hybrid single point of the defect in the perfect supercell, with a search for lower electronic states, in our DFT code (577 atoms): 63 s on one H200.", "dielectric-dependent r²SCAN hybrid single point of the host alone in the perfect supercell, with a search for lower electronic states, in our DFT code (576 atoms): 56 s on one H200."]}